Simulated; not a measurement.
{"formula": "ZrGeTeSe3", "space_group": "Cmc2_1", "property": "band gap", "method": {"name": "HSE06, without phonons or spin–orbit coupling, but for the values that name the coupling", "program": "dft"}, "notes": ["HSE06's band edges were sought on its k-mesh, at points where the ground state's bands lie at or near their edges, and where its own levels pointed to a narrower gap. So a place that symmetry doesn't fix is usually taken from those bands, and is only rough.", "The change that spin–orbit coupling makes to the gap is from HSE06 made self-consistent with it.", "Coordinates of k are in the reciprocal axes of the conventional cell."], "values": {"band_gap_eV": 0.89, "gap_type": "indirect", "valence_top_at": "zone-boundary point k = (0, 1, 0)", "conduction_bottom_at": "near k = (0, 0, 0.48)", "least_direct_gap_eV": 1.0, "least_direct_gap_at": "zone-boundary point k = (0, 1, 0)", "band_gap_with_spin_orbit_eV": 0.86, "least_direct_gap_with_spin_orbit_eV": 0.96}, "structure": {"cell": {"a": 3.809, "b": 15.525, "c": 10.478}, "sites": [["Zr", "4a", 0, 0.1543, 0], ["Ge", "4a", 0, 0.2779, 0.2011], ["Te", "4a", 0, 0.4029, 0.6996], ["Se", "4a", 0, 0.1207, 0.7329], ["Se", "4a", 0, 0.2275, 0.4256], ["Se", "4a", 0, 0.4737, 0.4807]], "relaxed_in": "r²SCAN+rVV10", "starting_structure": "a calculated one from the Open Quantum Materials Database"}, "ground_state": {"method": "r²SCAN+rVV10", "program": "dft", "energy_above_hull_meV_per_atom": 15, "band_gap_eV": 0.56, "band_gap_with_spin_orbit_eV": 0.54, "magnetic_order": "none"}, "notes_on_the_results": {"on_the_method": {"known_error": "In our tests on 27 semiconductors to which it gave under 1 eV, HSE06 missed the measured gap by 0.2 eV on average."}}, "run_times": {"this_property": ["HSE06 single point with band energies, 2 runs (12 atoms): 36 s (20 k-points, bands at 1 k-point) and 72 s (81 k-points, bands at 3 k-points) on 16 vCPUs (AMD EPYC).", "HSE06+SOC single point with band energies (12 atoms, 20 k-points, bands at 1 k-point): 2.1 min on 32 vCPUs (AMD EPYC).", "Together these used 95 vCPU-minutes."]}}